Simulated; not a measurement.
{"formula": "CsUBS4", "space_group": "P2_1/m", "property": "magnetic ground state among collinear orders", "method": {"name": "r²SCAN", "program": "dft", "known_error": "On compounds of Ce, Yb and the actinides in our tests, it told rightly whether a magnet has a net moment or is an antiferromagnet in 29 of 41, and gave moments to 30 of 43 that have no magnetic order. Its competing phases and elements may have used any of our builds. Put on one zero, their energies agreed within 0.13 meV per atom in nine of ten, but about one magnetic run in fifty ended in another state."}, "notes": ["The moments are spins alone, and a site's is that within a sphere whose radius is about 0.4 of its atom's shortest bond.", "The values with spin–orbit coupling rest on a further run, with no atom moved and the spins started along c. All the others leave it out. A small change in an actinide's spin doesn't show that the coupling matters little.", "A partly filled 5f shell has several states in r²SCAN, and a calculation can end in one that is up to 0.1 eV per atom above the lowest, with another gap and another ranking of the magnetic orders.", "The moments on uranium are the spins alone, without the orbital moment, which opposes the spin and is usually as large or larger. The real moments on uranium, and their order, may be quite different, or they may vanish.", "r²SCAN puts the filled 5f levels of uranium too high and the empty ones too low, so the real gap may be much wider than r²SCAN's.", "With spin–orbit coupling a gap in r²SCAN is usually too narrow, so it needn't be nearer the real one than the gap without."], "caution": "Some of these results are doubtful; see the notes after them.", "structure": {"cell": {"a": 6.015, "b": 6.441, "c": 9.285, "beta": 106.47}, "sites": [["Cs", "2e", 0.2233, 0.25, 0.4366], ["U", "2e", 0.6924, 0.25, 0.9521], ["B", "2e", 0.142, 0.25, 0.8361], ["S", "2e", 0.1588, 0.25, 0.0499], ["S", "2e", 0.8299, 0.25, 0.7044], ["S", "4f", 0.311, 0.0079, 0.8003]], "relaxed_in": "r²SCAN", "starting_structure": "a calculated one from the Alexandria database"}, "values": {"magnetic_order": "ferromagnetic", "kind_of_order_is_decided_in_this_method": false, "net_moment_μB_per_formula_unit": 2.0, "magnetisation_T": 0.14, "site_moments_μB": {"U": 1.92}, "with_spin_orbit": {"sizes_of_spin_moments_μB": {"U": 1.82}, "net_spin_moment_μB_per_formula_unit": 1.91}, "without_it_on_the_same_k_points": {"sizes_of_spin_moments_μB": {"U": 1.92}, "net_spin_moment_μB_per_formula_unit": 2.0}, "list_of_orders": [{"order": "parallel spins", "energy_meV_per_magnetic_atom": 0}, {"order": "spins opposed in none of the U–U pairs at 4.21 Å, none at 4.79 Å, none at 6.01 Å, none at 6.44 Å and all at 8.67 Å", "energy_meV_per_magnetic_atom": 0.1}, {"order": "spins opposed in none of the U–U pairs at 4.21 Å, all at 4.79 Å, all at 6.01 Å, none at 6.44 Å and none at 8.67 Å", "energy_meV_per_magnetic_atom": 3.1}, {"order": "spins opposed in none of the U–U pairs at 4.21 Å, all at 4.79 Å, all at 6.01 Å, none at 6.44 Å and all at 8.67 Å", "energy_meV_per_magnetic_atom": 3.2}, {"order": "spins opposed in half of the U–U pairs at 4.21 Å, half at 4.79 Å, none at 6.01 Å, all at 6.44 Å and half at 8.67 Å", "energy_meV_per_magnetic_atom": 6.3}]}, "ground_state": {"method": "r²SCAN", "program": "dft", "energy_above_hull_meV_per_atom": 0}, "notes_on_the_results": {"notes": ["By their coarse meshes of k-points, the list's energies can be several meV off.", "The magnetic order is undecided, since the lowest states are too close to rank with confidence. One of them has opposed spins and no net moment, and the values are for another. The pairs that S bridges at over 140° are U–S–U at 6.44 Å (149°).", "This is the lowest state found from 11 collinear starts. The list's distances and energies, per U, are from rougher runs with fewer k-points, on the structure relaxed from parallel spins. With the full k-points, and relaxed only where that promised a gain, the best other state lies 0.1 meV per U higher. In the rougher runs, an opposed order at +3.2 meV per U has a gap in r²SCAN that is 0.18 eV wider than parallel spins'. The list leaves out further states, from +7.1 up."]}}